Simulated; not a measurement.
{"formula": "K3YSb2O6", "space_group": "P-3m1", "property": "refractive index and optical absorption", "method": {"name": "r²SCAN by independent particles, moved to HSE06's gap, without excitons, local fields, phonons or spin–orbit coupling", "program": "dft", "known_error": "In our tests on 54 crystals with direct gaps over 1.2 eV, it missed the refractive index measured below the gap by 3% on average, while Abbe numbers were about a quarter too high, and absorption near the edge was often only half the measured."}, "notes": ["If p, d or f levels of Sb form a band edge, spin–orbit coupling mixes them, which can shrink the spread between polarisations.", "The onsets share the error of HSE06's gap. In our tests on 31 oxides and halides of Zn, Cd, Ga, In, Ge, Sn or Sb, HSE06's gap was nearly always narrower than the measured one, by 0.55 eV on average.", "The remaining notes are on the crystal's structure and ground state.", "The gap in r²SCAN is typically 20 to 30% too narrow, by our tests."], "caution": "Some of these results are doubtful; see the notes after them.", "values": {"refractive_index_at_long_wavelengths": 1.85, "electronic_permittivity": 3.42, "refractive_index_at_589_nm": 1.9, "refractive_index_at_589_nm_by_polarisation": {"across c": 1.94, "along c": 1.84}, "birefringence_at_long_wavelengths": 0.077, "birefringence_at_589_nm": 0.096, "abbe_number": 21, "onset_of_direct_absorption_at_1_per_μm_eV": 4.32, "onset_above_band_gap_eV": 0.45, "onset_of_direct_absorption_at_10_per_μm_eV": 4.46, "direct_absorption_at_589_nm_per_μm": 0, "efficiency_of_an_ideal_solar_cell_0.5_μm_thick_by_direct_absorption_percent": 0.0}, "structure": {"cell": {"a": 6.045, "c": 7.094}, "sites": [["K", "1a", 0, 0, 0], ["K", "2d", "1/3", "2/3", 0.3549], ["Y", "1b", 0, 0, 0.5], ["Sb", "2d", "1/3", "2/3", 0.8236], ["O", "6i", 0.1726, 0.8274, 0.6902]], "relaxed_in": "r²SCAN", "starting_structure": "a calculated one from the Alexandria database"}, "ground_state": {"method": "r²SCAN", "program": "dft", "energy_above_hull_meV_per_atom": 0, "magnetic_order": "none"}, "notes_on_the_results": {"notes": ["Every transition is moved up by 0.68 eV, which makes the least direct gap 4.32 eV, as in HSE06. The band gap in HSE06 is 3.86 eV, and without phonons nothing is absorbed between the two.", "The transition across r²SCAN's least direct gap, at Γ, is allowed: its Kane energy 2|p|²/m is 3.49 eV, as a mean over polarisations (5.2 across c and 0.00 along c). That is summed over the 2 transitions within about 0.03 eV of the lowest.", "Some polarisation reaches 1 per μm at 4.32 eV, and at 4.56 eV all of them do, a spread of 0.24 eV. By axis, it is first reached at 4.32 eV across c and 4.56 eV along c.", "Up to 11 eV, the mean ε₂, smoothed by 0.1 eV, has peaks of 4.2 at 4.7 eV, 2.4 at 6.1 eV and 4.6 at 7.8 eV.", "Spin–orbit coupling, which is left out, narrows the least direct gap by 0.07 eV, and may move the onsets by as much."]}, "run_times": {"this_property": ["HSE06 single point with band energies (12 atoms, 3×3×3 k-mesh, bands at 4 k-points): 18 s on 16 vCPUs (AMD EPYC).", "r²SCAN single point with independent-particle optics (12 atoms, 100 k-points, 102 bands, k·p interpolation between the k-points): 27 s on 4 vCPUs (AMD EPYC).", "r²SCAN single point with independent-particle optics (12 atoms, 100 k-points, 1 k-point for the optics, 30 empty bands): 10 s on 4 vCPUs (AMD EPYC).", "Together these used 7.3 vCPU-minutes."]}}